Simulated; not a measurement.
{"formula": "IrSbXeF12", "space_group": "Cc", "property": "electric field gradients and quadrupole couplings", "method": {"name": "r²SCAN+rVV10", "program": "dft", "known_error": "These runs use the DFT code's usual PAW data, as the ground state did."}, "notes": ["The gradients are for atoms at rest. Vzz is the tensor's principal value of largest size. A coupling is the size of eQVzz/h, for the isotope's tabulated quadrupole moment Q (Stone, IAEA, INDC(NDS)-0833, 2021). A site's number counts its element's sites in the structure's order.", "Spin–orbit coupling is left out, which can move the gradients at and beside Ir, Sb and Xe. In our tests it moved some heavy elements' by next to nothing, and Bi's in Bi₂Se₃ by over half.", "The gradients are those of the magnetic state, whose order, uneven filling of the orbitals or slight distortion can give a site a gradient or an asymmetry that the structure's symmetry forbids. Where it makes a site's atoms differ, the largest is given. An NQR line leaves out the hyperfine field of that order, which would split it.", "The gradient at Ir depends on how its open d shell is filled, which spin–orbit coupling, left out here, can change. In our tests on four salts of Fe with nearly degenerate d orbitals, the splittings were mostly 1.6 to 3 times too large.", "The remaining notes are on the crystal's structure and ground state.", "The ground state's two gaps alone don't show whether spin–orbit coupling has inverted the bands.", "Without a U, the gap in r²SCAN+rVV10 of a compound with moments on an open d shell can be several times too narrow.", "With spin–orbit coupling a gap in r²SCAN+rVV10 is usually too narrow, unless the bands are inverted, so it needn't be nearer the real one than the gap without.", "The magnetic orders were compared without spin–orbit coupling, which is strong on Ir, and can change which is lowest.", "r²SCAN+rVV10 can choose the wrong magnetic order, or give one to a crystal that really has none."], "caution": "The crystal's structure or ground state is in some doubt; see the notes after the results.", "structure": {"cell": {"a": 5.693, "b": 20.453, "c": 7.958, "beta": 89.72}, "sites": [["Ir", "4a", 0, 0.2504, 0], ["Sb", "4a", 0.2447, 0.416, 0.4169], ["Xe", "4a", 0.2448, 0.0848, 0.4175], ["F", "4a", 0.0132, 0.3908, 0.2635], ["F", "4a", 0.0139, 0.4247, 0.584], ["F", "4a", 0.2193, 0.3177, 0.0054], ["F", "4a", 0.2383, 0.1885, 0.9838], ["F", "4a", 0.2394, 0.4948, 0.8615], ["F", "4a", 0.2409, -0.0008, 0.3183], ["F", "4a", 0.2403, 0.1859, 0.5223], ["F", "4a", 0.2524, 0.3193, 0.4897], ["F", "4a", 0.4717, 0.392, 0.2572], ["F", "4a", 0.4788, 0.428, 0.5791], ["F", "4a", 0.4769, 0.2412, 0.2705], ["F", "4a", 0.4941, 0.2587, 0.7299]], "relaxed_in": "r²SCAN+rVV10", "starting_structure": "a calculated one from the Materials Project"}, "values": {"sites": {"Ir": {"Vzz_1e21_V_per_m2": 19.5, "asymmetry": 0.67, "Vzz_axis": "towards a neighbouring F", "isotope": "191Ir", "quadrupole_coupling_size_MHz": 384, "highest_NQR_line_MHz": 206}, "Sb": {"Vzz_1e21_V_per_m2": 14.8, "asymmetry": 0.08, "isotope": "121Sb", "quadrupole_coupling_size_MHz": 194, "highest_NQR_line_MHz": 58.1}, "Xe": {"Vzz_1e21_V_per_m2": 248, "asymmetry": 0.01, "isotope": "131Xe", "quadrupole_coupling_size_MHz": 685, "highest_NQR_line_MHz": 342}, "F1": {"Vzz_1e21_V_per_m2": 17.0, "asymmetry": 0.12}, "F2": {"Vzz_1e21_V_per_m2": 16.8, "asymmetry": 0.11}, "F3": {"Vzz_1e21_V_per_m2": 22.6, "asymmetry": 0.46}, "F4": {"Vzz_1e21_V_per_m2": 22.1, "asymmetry": 0.53}, "F5": {"Vzz_1e21_V_per_m2": 15.5, "asymmetry": 0.01}, "F6": {"Vzz_1e21_V_per_m2": 32.9, "asymmetry": 0.0}, "F7": {"Vzz_1e21_V_per_m2": 16.5, "asymmetry": 0.63}, "F8": {"Vzz_1e21_V_per_m2": 17.3, "asymmetry": 0.26}, "F9": {"Vzz_1e21_V_per_m2": 16.8, "asymmetry": 0.12}, "F10": {"Vzz_1e21_V_per_m2": 16.7, "asymmetry": 0.11}, "F11": {"Vzz_1e21_V_per_m2": 14.2, "asymmetry": 0.03}, "F12": {"Vzz_1e21_V_per_m2": 14.3, "asymmetry": 0.11}}}, "ground_state": {"method": "r²SCAN+rVV10", "program": "dft", "energy_above_hull_meV_per_atom": 39, "magnetic_order": "antiferromagnetic"}, "notes_on_the_results": {"notes": ["By Löwdin's projections in the DFT code, Ir's d orbitals hold 6.41 electrons, and dxy + dx²−y² − (dxz + dyz)/2 − dz² is +0.54, with z along the axis of Vzz. These counts move charge from anions to cations, so they compare only between sites with like neighbours, and to about 0.03 electron. A positive imbalance makes Vzz more positive, but uneven p orbitals, which aren't counted, often outweigh it.", "The gradient at Ir is less sure than the known error says.", "The remaining notes are on the crystal's structure and ground state.", "The crystal's relaxation moved far from the starting structure."]}, "run_times": {"this_property": ["r²SCAN+rVV10 single point with electric field gradients (30 atoms, 108 k-points, spin-polarised): 77 s on 16 vCPUs (AMD EPYC).", "r²SCAN+rVV10 single point (30 atoms, 108 k-points, spin-polarised): 1.9 min on 16 vCPUs (AMD EPYC).", "Together these used 51 vCPU-minutes."]}}